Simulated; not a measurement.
{"formula": "Sr2ScHfAs4", "space_group": "P2/m", "property": "Bader charges", "method": {"name": "r²SCAN+rVV10, with Bader's analysis of the density", "program": "our DFT code", "known_error": "In our tests on over 100 crystals, our DFT code's and VASP's mean charges of an element differed by 0.01 e in the median, and by about 0.3 e at most, in perchlorates, where our DFT code's match a calculation with all the electrons."}, "notes": ["A Bader charge is not an oxidation state: in a salt it's usually smaller, and in an alloy it also counts how the atoms share the space.", "Our own script averages the atoms' charges, and gives any maximum of the density on a bond between two like atoms of a non-metal or metalloid to those atoms.", "Electrons between the atoms, as in an electride, count as an atom's unless the density has a maximum there.", "The values leave out spin–orbit coupling."], "structure": {"cell": {"a": 7.002, "b": 4.023, "c": 7.387, "beta": 108.23}, "sites": [["Sr", "1a", 0, 0, 0], ["Sr", "1e", 0.5, 0.5, 0], ["Sc", "1f", 0, 0.5, 0.5], ["Hf", "1g", 0.5, 0, 0.5], ["As", "2m", 0.2405, 0, 0.7095], ["As", "2n", 0.2669, 0.5, 0.2903]], "relaxed_in": "r²SCAN+rVV10", "starting_structure": "a calculated one from the Alexandria database"}, "values": {"mean_charges_e": {"Sr": 1.39, "Sc": 1.68, "Hf": 1.87, "As": -1.58}, "mean_basin_volumes_Å3": {"Sr": 19.0, "Sc": 11.4, "Hf": 14.6, "As": 33.4}}, "ground_state": {"method": "r²SCAN+rVV10", "program": "our DFT code", "energy_above_hull_meV_per_atom": 56, "magnetic_order": "none"}, "run_times": {"this_property": ["Our DFT code, r²SCAN+rVV10 single point with Bader charges (8 atoms, 420 k-points): 17 s on 16 vCPUs (AMD EPYC)."]}}